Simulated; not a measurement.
{"property": "binding energies and charge levels of a defect pair", "host": "zinc-blende BAs", "formula": "BAs", "space_group": "F-43m", "defect": "As on a site of B next to a vacancy of B", "symbol": "As_B–v_B", "method": "The defects' values and the gaps are calculated by DFT, and not measured. The main ones are the hybrid HSE06's, with r²SCAN's beside them where those were obtained. The program is the DFT code, a plane-wave PAW code, at 420 eV, with one mean-value k-point in each supercell. In every functional the cell is held at r²SCAN's lattice, and the host's sites and the distances between them are r²SCAN's. At each charge r²SCAN relaxed many starts in the small cell (sites, bonds made or broken, spins and random moves), and the best of those in the main cell. HSE06 then relaxed the best few at the charges that might be stable, with further starts where a carrier might settle on one atom. In the main cell the lowest states' energies add r²SCAN's change from that k-point to a 2×2×2 mesh. Charged cells have Kumagai and Oba's correction (Phys. Rev. B 89, 195205), by our own code, with the static permittivity. Band edges are the perfect crystal's in the same functional, a hybrid's from a coarse mesh plus r²SCAN's change to a fine one, and they aren't shifted to the measured gap. As a check of the size, r²SCAN's lowest structures were relaxed again in the large cell. There is no spin–orbit coupling, dispersion term or vibrational energy. Each run's spin is collinear and fixed. Open shells with no net spin were tried only on dangling bonds in a covalent crystal, or where some moments had turned over by themselves. Holes on separate anions were mostly tried only with parallel spins, so their net spin is undecided.", "known_error": "Against 60 measured levels of pairs, most of them in Si and none a deep one in an oxide, this method's HSE06 missed by 0.09 eV on average and by at most 0.42, so close levels or spins may be in the wrong order, and 14 of the 60 came out metastable or at or beyond a band's edge. Against 18 measured binding energies HSE06 missed by 0.21 eV on average and by at most 0.74, nearly always binding too strongly. Other functionals' values weren't checked against measurements. Levels in wide-gap oxides and nitrides are probably less sure, since they move with the share of exact exchange. The large cell moved about 95% of r²SCAN's levels and bindings by 0.09 eV or less, though it tends to move a layered host's further. Searching 61 defects again, with three times the random moves, found a lower state in HSE06 for 5 of them, by 0.2 to 0.5 eV, and at 7 of 183 stable charges.", "definitions": "The two parts are nearest neighbours of their kinds of site, and an interstitial lies beside its partner or on an atom beside it. A binding energy is the separate parts' energy less the pair's, so it's positive where they attract. At a fixed charge the parts share it in the cheapest way that their counted states allow, which may leave a hole (h⁺) or an electron (e⁻) to the crystal. At a given Fermi level each has its own stable charge, and electrons come and go at that level. A neutral defect is the lowest of its neutral state and its charged ones with their carriers given to the crystal, at the band's edge or self-trapped. Each charge has the lowest sites, shape and spin that were found for it, so a level may join states on unlike sites. Levels are thermodynamic. Stable charges, structures and unlabelled values are HSE06's. A level at or just beyond an edge is of a localised state, and may lie inside the real gap, above all where HSE06's is too narrow. Another functional's values are for the same charges, from its own valence band, and may lie outside its own gap. They're left out where no such state was obtained in it, or its lowest isn't counted. A state isn't counted if a carrier has over 30% of its weight spread on the far half of the atoms, so shallow, hydrogen-like levels are missing, and such a donor or acceptor shows as charged across the gap. Nor is one in which the host breaks down at an extreme charge, by joining its anions with more holes than the parts bring or by further atoms leaving their sites, though most that have a milder charge's shape do count, as do most pairs with v_O at +2. Such states weren't searched in full. A state's energy is its cell's less the perfect cell's, with its electrons exchanged at the valence band's top and no reservoir for its atoms. Its nearest atoms are in Å from its middle. An atom's moment is the spin in its share of the cell, which can be a neighbour's dangling bond's. A small v is a vacancy.", "notes_with_values_in_HSE06_unless_they_name_another_method": ["Some of these results are doubtful; see the notes after them."], "band_gap_eV": {"HSE06": 1.83, "r2SCAN": 1.38}, "binding_energies": {"at_fixed_charge": [{"reaction": "As_B(+2) + v_B(-1) → As_B–v_B(+1)", "binding_eV": {"HSE06": 1.49, "r2SCAN": 1.49, "r2SCAN_in_the_large_cell": 1.49}}, {"reaction": "As_B(+1) + v_B(-1) → As_B–v_B(0)", "binding_eV": {"HSE06": 2.03, "r2SCAN": 1.92, "r2SCAN_in_the_large_cell": 1.88}}, {"reaction": "As_B(+1) + v_B(-2) → As_B–v_B(-1)", "binding_eV": {"HSE06": 2.42, "r2SCAN": 2.25, "r2SCAN_in_the_large_cell": 2.22}}], "by_fermi_level_in_HSE06": [{"fermi_level": "the valence band's top", "reaction": "As_B(+2) + v_B(0) + e⁻ → As_B–v_B(+1)", "binding_eV": {"HSE06": 0.74}}, {"fermi_level": "mid-gap", "reaction": "As_B(+1) + v_B(-1) + e⁻ → As_B–v_B(-1)", "binding_eV": {"HSE06": 2.21}}, {"fermi_level": "the conduction band's bottom", "reaction": "As_B(0) + v_B(-3) → As_B–v_B(-1) + 2 e⁻", "binding_eV": {"HSE06": 1.61}}], "between_neutral_defects_in_HSE06": {"binding_eV": {"HSE06": 2.57}, "with_their_carriers_in_the_crystal": []}, "further_apart_in_r2SCAN": {"charge": -1, "about": "Some pairings beyond nearest neighbours, on the nearest pair's kinds of site, each relaxed once at its spin, with no search. A negative energy means that it's bound more strongly.", "pairings": [{"sites_apart_Å": 4.78, "energy_above_the_nearest_pair_eV": {"r2SCAN": 1.15}}]}}, "stable_charges_in_HSE06": [1, 0, -1], "charge_transition_levels": [{"transition": "(+1/0)", "above_valence_band_eV": {"HSE06": 0.3, "r2SCAN": 0.05, "r2SCAN_in_the_large_cell": 0.08}, "below_conduction_band_in_HSE06_eV": 1.53}, {"transition": "(0/-1)", "above_valence_band_eV": {"HSE06": 0.74, "r2SCAN": 0.53, "r2SCAN_in_the_large_cell": 0.55}, "below_conduction_band_in_HSE06_eV": 1.09}], "parts_alone": {"As_B": {"stable_charges_in_HSE06": [2, 1, 0], "charge_transition_levels": [{"transition": "(+2/+1)", "above_valence_band_eV": {"HSE06": 0.83, "r2SCAN": 0.47, "r2SCAN_in_the_large_cell": 0.46}, "below_conduction_band_in_HSE06_eV": 1.0}, {"transition": "(+1/0)", "above_valence_band_eV": {"HSE06": 1.3, "r2SCAN": 0.94, "r2SCAN_in_the_large_cell": 0.91}, "below_conduction_band_in_HSE06_eV": 0.53}]}, "v_B": {"stable_charges_in_HSE06": [0, -1, -2, -3], "charge_transition_levels": [{"transition": "(0/-1)", "above_valence_band_eV": {"HSE06": 0.76, "r2SCAN": 0.48, "r2SCAN_in_the_large_cell": 0.46}, "below_conduction_band_in_HSE06_eV": 1.07}, {"transition": "(-1/-2)", "above_valence_band_eV": {"HSE06": 1.13, "r2SCAN": 0.86, "r2SCAN_in_the_large_cell": 0.89}, "below_conduction_band_in_HSE06_eV": 0.7}, {"transition": "(-2/-3)", "above_valence_band_eV": {"HSE06": 1.55, "r2SCAN": 1.31, "r2SCAN_in_the_large_cell": 1.31}, "below_conduction_band_in_HSE06_eV": 0.28}], "levels_at_or_just_beyond_an_edge_in_HSE06": [{"transition": "(+1/0)", "above_valence_band_eV": {"HSE06": -0.03, "r2SCAN": -0.1, "r2SCAN_in_the_large_cell": -0.04}, "below_conduction_band_in_HSE06_eV": 1.86}]}}, "states": [{"method": "HSE06, with r²SCAN's change to the finer mesh in its energy", "charge": 3, "stable_for_fermi_levels_eV": null, "net_spin_μB": 0, "structure": "One As lies on a 4-fold site of B, with 4 As at 2.35 to 2.36 Å. A 4-fold site of B is empty, 3.30 Å from the As.", "energy_eV": {"HSE06": -4539.925}, "of_which_Kumagai_Oba_correction_eV": 1.132}, {"method": "HSE06, with r²SCAN's change to the finer mesh in its energy", "charge": 2, "stable_for_fermi_levels_eV": null, "net_spin_μB": 1, "structure": "One As lies on a 4-fold site of B, with 4 As at 2.36 Å. A 4-fold site of B is empty, 3.29 Å from the As. Its largest moments, in μB, are 0.40 on As.", "energy_eV": {"HSE06": -4540.497}, "of_which_Kumagai_Oba_correction_eV": 0.553}, {"method": "HSE06, with r²SCAN's change to the finer mesh in its energy", "charge": 1, "stable_for_fermi_levels_eV": [0.0, 0.3], "net_spin_μB": 2, "structure": "One As lies on a 4-fold site of B, with 4 As at 2.35 to 2.36 Å. A 4-fold site of B is empty, 3.30 Å from the As. Its largest moments, in μB, are 0.39 on As, 0.30 on As and 0.29 on As.", "energy_eV": {"HSE06": -4540.67}, "of_which_Kumagai_Oba_correction_eV": 0.159, "nearest_atoms": ["As -1.17 -0.04 1.17", "As 0.25 -1.29 -0.24", "As 0.02 1.25 -2.36", "As 2.36 1.25 -0.02", "As 2.39 -1.19 -2.39", "As 0.12 1.38 2.55", "As -2.55 1.38 -0.12", "As -2.57 -1.30 2.57"], "next_state_found": {"method": "HSE06, with r²SCAN's change to the finer mesh in its energy", "higher_by_eV": {"HSE06": 0.07}, "net_spin_μB": 2, "structure": "One As lies on a 4-fold site of B, with 4 As at 2.36 to 2.47 Å. A 4-fold site of B is empty, 3.26 Å from the As. Of the host's other atoms, these have drawn together: As–As from 3.38 to 2.68 Å. Its largest moments, in μB, are 0.34 on As, 0.33 on As and 0.20 on As."}}, {"method": "HSE06, with r²SCAN's change to the finer mesh in its energy", "charge": 0, "stable_for_fermi_levels_eV": [0.3, 0.74], "net_spin_μB": 1, "structure": "One As lies on a 4-fold site of B, with 4 As at 2.35 to 2.41 Å. A 4-fold site of B is empty, 3.30 Å from the As. Of the host's other atoms, these have drawn together: As–As from 3.38 to 2.79 Å. Its largest moments, in μB, are 0.25 on As and 0.24 on As.", "energy_eV": {"HSE06": -4540.375}, "of_which_Kumagai_Oba_correction_eV": 0, "nearest_atoms": ["As -1.17 -0.06 1.17", "As 0.36 -1.15 -0.36", "As 0.02 1.29 -2.33", "As 2.33 1.29 -0.02", "As 2.33 -1.21 -2.33", "As -2.60 -1.26 2.60", "As 0.09 1.39 2.54", "As -2.54 1.39 -0.09"], "next_state_found": {"method": "HSE06, with r²SCAN's change to the finer mesh in its energy", "higher_by_eV": {"HSE06": 0.03}, "net_spin_μB": 1, "structure": "One As lies on a 4-fold site of B, with 4 As at 2.36 to 2.46 Å. A 4-fold site of B is empty, 3.28 Å from the As. Of the host's other atoms, these have drawn together: As–As from 3.38 to 2.70 Å. Its largest moments, in μB, are 0.32 on As and 0.10 on As."}}, {"method": "HSE06, with r²SCAN's change to the finer mesh in its energy", "charge": -1, "stable_for_fermi_levels_eV": [0.74, 1.83], "net_spin_μB": 0, "structure": "One As lies on a 4-fold site of B, with 4 As at 2.36 to 2.41 Å. A 4-fold site of B is empty, 3.27 Å from the As. Of the host's other atoms, these have drawn together: As–As from 3.38 to 2.74 Å.", "energy_eV": {"HSE06": -4539.638}, "of_which_Kumagai_Oba_correction_eV": 0.103, "nearest_atoms": ["As -0.07 1.15 -1.15", "As -1.13 -0.37 0.37", "As 1.22 -2.33 -0.01", "As 1.22 0.01 2.33", "As -1.19 -2.31 2.31", "As -1.24 2.60 -2.60", "As 1.39 2.54 0.09", "As 1.39 -0.09 -2.54"]}, {"method": "HSE06, with r²SCAN's change to the finer mesh in its energy", "charge": -2, "stable_for_fermi_levels_eV": null, "net_spin_μB": 1, "structure": "One As lies on a 4-fold site of B, with 4 As at 2.39 to 2.41 Å. A 4-fold site of B is empty, 3.31 Å from the As. Of the host's other atoms, these have drawn together: As–As from 3.38 to 2.84 Å. Its largest moments, in μB, are 0.12 on As.", "energy_eV": {"HSE06": -4537.613}, "of_which_Kumagai_Oba_correction_eV": 0.46}, {"method": "HSE06, with r²SCAN's change to the finer mesh in its energy", "charge": -3, "stable_for_fermi_levels_eV": null, "net_spin_μB": 0, "structure": "One As lies on a 4-fold site of B, with 4 As at 2.41 to 2.45 Å. A 4-fold site of B is empty, 3.39 Å from the As.", "energy_eV": {"HSE06": -4535.278}, "of_which_Kumagai_Oba_correction_eV": 1.063}], "search": {"charges_tried": [-3, -2, -1, 0, 1, 2, 3, 4, 5], "r2SCAN_relaxations_in_the_small_cell": 369, "r2SCAN_relaxations_in_the_main_cell": 91, "HSE06_relaxations": 19}, "host_crystal": {"lattice": "relaxed in r²SCAN", "primitive_cell_Å": ["2.3919 -2.3919 0.0000", "-2.3919 0.0000 -2.3919", "2.3919 2.3919 0.0000"], "atoms_Å": ["B 0.0000 0.0000 0.0000", "As 1.1960 -1.1960 -1.1960"], "static_permittivity_in_r2SCAN_xx_yy_zz": [9.4, 9.4, 9.4], "supercells": {"small": {"atoms": 64, "nearest_image_Å": 9.6}, "main": {"atoms": 216, "nearest_image_Å": 14.4, "matrix": [[-3, 0, 3], [-3, 0, -3], [-3, -6, -3]], "k_point": [0.23, -0.23, -0.25]}, "large": {"atoms": 512, "nearest_image_Å": 19.1}}}, "notes_on_the_results": {"notes_with_values_in_HSE06_unless_they_name_another_method": ["v_B(-1) has another spin within 0.1 eV, so its spin is undecided."]}, "run_times": ["search of many r²SCAN relaxations, four at a time, in the small cell, 14 runs (63 to 64 atoms): 480 to 1,172 s each on 16 vCPUs (AMD EPYC).", "r²SCAN relaxation, in the main cell, 93 runs: 4 to 13 s each on one H100.", "HSE06 band edges, in the primitive cell (2 atoms): 8 s on 32 vCPUs (AMD EPYC).", "r²SCAN band edges, in the primitive cell, 2 runs (2 atoms): 6 to 22 s each on 32 vCPUs (AMD EPYC).", "HSE06 relaxation, in the main cell, 20 runs: 8 to 28 s each on one H100.", "r²SCAN single point, in the main cell on 2×2×2 k-points, 31 runs: 6 to 13 s each on one H100.", "r²SCAN single point, in the main cell, 14 runs: 4 to 6 s each on one H100.", "r²SCAN relaxation, in the large cell, 5 runs: 9 to 22 s each on one H100."]}